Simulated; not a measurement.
{"formula": "Zr5Ga2C3", "space_group": "R-3m", "property": "surface energy and work function", "of": {"face": "(0 0 0 1)", "terminations": ["Zr, with C at 1.27 Å beneath it as cut", "Ga, with Zr at 2.28 Å and C at 3.46 Å beneath it as cut"]}, "method": {"name": "r²SCAN on a slab", "program": "dft", "known_error": "In our r²SCAN tests, work functions were 0.2 eV too low on average and up to 0.7 (37 faces of 16 crystals), and five elements' mean surface energies within 21% of measurement; compounds' are untested."}, "notes": ["The surface stress is rough: in our test on one face of a metal, it went from 0.8 to 1.9 N/m with the mesh and the thickness.", "The cut breaks 31.1 Zr–Ga (2.97 Å) bonds per nm², for the two new faces together.", "The slab's two sides differ, so its energy and stress are their means, and any pair of numbers is in the order of the terminations.", "The slab is bare and stoichiometric. A learned potential (PET-OMat) chose its cut and starting positions, from which r²SCAN relaxed it, with its middle held. A reconstruction may have been missed, and no other thickness was tried."], "values": {"mean_surface_energy_J_per_m2": 2.04, "work_function_eV": [4.54, 4.49], "mean_tensile_surface_stress_averaged_over_directions_N_per_m": 2.2, "outer_atoms_move_out_from_slab_middle_A": [{"Zr": -0.01}, {"Ga": -0.08}]}, "structure": {"cell": {"a": 3.34, "c": 50.445}, "sites": [["Zr", "3a", 0, 0, 0], ["Zr", "6c", 0, 0, 0.1918], ["Zr", "6c", 0, 0, 0.2819], ["Ga", "6c", 0, 0, 0.0967], ["C", "3b", 0, 0, 0.5], ["C", "6c", 0, 0, 0.3614]], "relaxed_in": "r²SCAN", "starting_structure": "a calculated one, made by putting other elements into a structure from the Materials Project or the Crystallography Open Database and relaxing it with the learned potential PET-OMat", "slab": {"atoms": 10, "thickness_A": 16.8, "surface_cell": {"a": 3.34, "b": 3.34, "gamma": 120.0}}}, "ground_state": {"method": "r²SCAN", "program": "dft", "energy_above_hull_meV_per_atom": 16, "magnetic_order": "none"}, "notes_on_the_results": {"notes": ["Another cut of this face gives 2.0 J/m², as the mean of its two sides."]}, "run_times": {"this_property": ["The learned potential PET-OMat, first guess at the structure, which DFT may not use (10 atoms): 7 s on 4 vCPUs (Intel Xeon).", "The learned potential PET-OMat, screening and relaxations of candidate slabs, 3 runs (at most 112 atoms): from 1.9 min (1 face) to 9.5 min (14 faces) on 16 vCPUs (AMD EPYC), summing to 14 min.", "r²SCAN relaxation in a fixed cell, 3 runs (cell with vacuum): from 13 s (10 atoms, 121 k-points, 4 steps) to 2.6 min (40 atoms, 33 k-points, 5 steps) on 16 vCPUs, summing to 3.2 min.", "r²SCAN relaxation in a fixed cell (40 atoms, 33 k-points, cell with vacuum, 6 steps): 7 s on one H100 GPU.", "r²SCAN single point, 6 runs: from 20 s (10 atoms, 289 k-points, cell with vacuum) to 5.8 min (40 atoms, 68 k-points, cell with vacuum) on 4 vCPUs, summing to 12 min.", "r²SCAN single point (40 atoms, 68 k-points, cell with vacuum): 4 s on one H100 GPU.", "Together these used 5.4 vCPU-hours and 11 s of an H100.", "These runs were for 4 cuts of its faces together."]}}